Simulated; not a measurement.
{"formula": "Ti3Se2S4", "space_group": "P3m1", "property": "optical response and colour of a metal", "method": {"name": "r²SCAN+rVV10", "program": "dft", "known_error": "In our tests on 21 metals, its reflectance near 633 nm missed the measured one by 4 percentage points in the median, but by 19 to 28 in copper, TiN and AuAl₂, and in an earlier test by 38 in VN."}, "notes": ["The spectrum is that of independent particles, without local fields or spin–orbit coupling. The free electrons' damping isn't calculated, but taken as 0.1 eV. The transitions between bands are smeared by 0.1 eV, and their lifetimes, which would smooth peaks and dips, are left out.", "A reflectance is a flat surface's at normal incidence, and the colour is that of its mirror reflection in daylight. They and ε are means over polarisations. The film is free-standing and has that mean ε, and the sunlight is AM1.5G. The sphere is far smaller than the wavelength, and a value for a range is a mean over photon energy. The dip is the lowest clear local minimum from 390 to 750 nm, and its place is only rough.", "Local fields would change ε most for light polarised perpendicular to its layers."], "caution": "Some of these results are doubtful; see the notes after them.", "values": {"unscreened_plasma_energy_of_free_electrons_eV": null, "polarisation_of_plasmon_and_onset": "none, as they are those of the mean ε", "lowest_plasmon_eV": null, "interband_onset_eV": 0.49, "reflectance_percent": {"450 nm": 26, "550 nm": 42, "633 nm": 42, "650 nm": 43}, "permittivity_at_633_nm": {"ε1": 3.2, "ε2": 13}, "dip_in_reflectance": {"wavelength_nm": 460, "reflectance_percent": 26}, "interband_ε2": {"0.5 eV": 1.3, "0.75 eV": 8.3, "1 eV": 10, "1.25 eV": 12, "1.5 eV": 21, "2 eV": 13, "3 eV": 5.9, "5 eV": 9.6}, "colour_CIELAB": {"L*": 69, "a*": -1, "b*": 18, "C*": 18}, "sunlight_absorbed_by_an_opaque_piece_percent": 59, "daylight_through_a_10_nm_film_percent": 42, "width_of_hyperbolic_range_eV": 0.0, "absorption_of_a_small_sphere_in_water_um2_per_um3": {"400 to 700 nm": 16, "700 to 1350 nm": 3.4}, "mean_interband_ε2_from_800_to_2500_nm": 11}, "structure": {"cell": {"a": 3.452, "c": 17.617}, "sites": [["Ti", "1a", 0, 0, 0], ["Ti", "1a", 0, 0, 0.3212], ["Ti", "1a", 0, 0, 0.6595], ["Se", "1b", "1/3", "2/3", 0.412], ["Se", "1b", "1/3", "2/3", 0.7502], ["S", "1b", "1/3", "2/3", 0.079], ["S", "1c", "2/3", "1/3", 0.2451], ["S", "1c", "2/3", "1/3", 0.5831], ["S", "1c", "2/3", "1/3", 0.9211]], "relaxed_in": "r²SCAN+rVV10", "starting_structure": "a calculated one from the Materials Project"}, "ground_state": {"method": "r²SCAN+rVV10", "program": "dft", "energy_above_hull_meV_per_atom": 2, "magnetic_order": "none"}, "notes_on_the_results": {"notes": ["In this method it is a semimetal, whose few free carriers depend on how the Fermi level is smeared. Their plasma energy comes out about 1.3 eV (1.6 across c and 0.3 along c), which is too rough to count as a value, and the plasmon gets none either.", "Up to 8 eV, the mean ε₂ of the transitions between bands has local peaks of 22 at 1.6 eV and 12 at 4.5 eV. It first reaches 1 at 0.49 eV.", "At 633 nm, by axis, ε is 1.4 + 15i across c and 6.7 + 7.5i along c. Depending on the polarisation, it reflects 48% across c and 31% along c, a contrast of 17 points.", "Between 0.5 and 5 eV, a small sphere of it in water absorbs with its most prominent peak at 2.44 eV, where its cross-section for each volume is 23 μm² per μm³ and ε is −0.08 + 7.2i for the polarisation that absorbs most. By 5 eV that cross-section has risen further, to 53. The sphere's plasmon needs ε₁ near −3.5 and a small ε₂.", "From 5.54 eV to 6.35 eV, ε₁ is negative for one polarisation and positive for another, and that is the widest of several such stretches. But to count as hyperbolic it has to be larger in size than ε₂ in both, and no such range is 0.05 eV wide. Within that stretch it comes nearest at 5.96 eV, where ε is −1.2 + 4.5i across c and 0.63 + 5.7i along c."]}, "run_times": {"this_property": ["r²SCAN+rVV10 single point with independent-particle optics (9 atoms, 441 k-points, 115 bands, k·p interpolation between the k-points): 84 s on 4 vCPUs (AMD EPYC)."]}}